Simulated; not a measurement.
{"formula": "Rb2O2H2SeCl4", "space_group": "Cmc2_1", "property": "Seebeck coefficient against doping and temperature", "of": {"carriers": "electrons"}, "method": {"name": "Boltzmann equation at a constant relaxation time, on HSE06's bands with spin–orbit coupling, as our own script fitted them to its levels and r²SCAN's", "program": "The DFT code and BoltzTraP2 26.3.1", "known_error": "In our only tests with gaps over 1 eV in r²SCAN, on three oxides and TiCoSb, whose gaps reach 2.2 eV, it fell short of all 14 measured coefficients, typically by a third. Our checks add no k-points between the lines that a note describes, so a value can occasionally be off by several times what they show, above all where many bands cross near an edge, as in a supercell."}, "notes": ["Each mass is that of one parabolic band with as many electrons and the same conductivity or Seebeck coefficient.", "While one sign of carrier conducts, the coefficient depends on how the relaxation time changes with energy, and not on its length. The second set of values has scattering in proportion to the density of states, which in doped crystals missed measurements by more, nearly always falling short, and sometimes had the wrong sign.", "The highest power factor is sought among the dopings of 10¹⁷ to 10²¹ per cm³ that give the coefficient the carriers' own sign, and leave the Fermi level within 0.5 eV of the gap.", "Doping only moves the Fermi level in the static crystal's bands, which is crude at 10²¹ per cm³. Phonon drag and polarons are left out, and whether the crystal can be so doped or so heated isn't calculated.", "The remaining notes are on the crystal's structure and ground state.", "The gap in r²SCAN is typically 20 to 30% too narrow, by our tests."], "caution": "Some of these results are doubtful; see the notes after them.", "structure": {"cell": {"a": 10.445, "b": 9.981, "c": 9.229}, "sites": [["Rb", "8b", 0.2141, 0.2411, 0], ["O", "4a", 0, 0.04, 0.9975], ["O", "4a", 0, 0.4546, 0.9498], ["H", "4a", 0, 0.0035, 0.4041], ["H", "4a", 0, 0.0331, 0.5663], ["Se", "4a", 0, 0.4876, 0.7785], ["Cl", "4a", 0, 0.2421, 0.7017], ["Cl", "4a", 0, 0.2654, 0.2897], ["Cl", "8b", 0.2376, 0.4955, 0.7492]], "relaxed_in": "r²SCAN", "starting_structure": "a measured one from the Crystallography Open Database"}, "values": {"net_doping_per_cm3": [1e+18, 1e+19, 1e+20, 1e+21], "seebeck_coefficient_microvolt_per_K": {"300 K": [-625, -428, -236, -80], "600 K": [-706, -507, -310, -120], "900 K": [-736, -538, -340, -140]}, "seebeck_coefficient_with_scattering_by_density_of_states_microvolt_per_K": {"300 K": [-570, -372, -182, -48], "600 K": [-656, -458, -262, -83], "900 K": [-699, -501, -303, -110]}, "seebeck_coefficient_by_axis_microvolt_per_K": {"a": {"300 K": [-626, -428, -236, -79], "600 K": [-704, -505, -308, -115], "900 K": [-732, -534, -336, -134]}, "b": {"300 K": [-626, -429, -237, -82], "600 K": [-709, -511, -314, -125], "900 K": [-741, -543, -344, -146]}, "c": {"300 K": [-593, -395, -198, -2], "600 K": [-646, -447, -248, null], "900 K": [-679, -480, -282, null]}}, "conductivity_over_relaxation_time_1e18_per_ohm_m_s": {"300 K": [0.027, 0.27, 2.6, 22], "600 K": [0.022, 0.22, 2.1, 18], "900 K": [0.017, 0.17, 1.7, 14]}, "conductivity_over_relaxation_time_by_axis_1e18_per_ohm_m_s": {"a": {"300 K": [0.038, 0.38, 3.7, 31], "600 K": [0.03, 0.3, 3.0, 25], "900 K": [0.024, 0.24, 2.3, 19]}, "b": {"300 K": [0.04, 0.4, 3.9, 34], "600 K": [0.033, 0.33, 3.3, 28], "900 K": [0.027, 0.27, 2.6, 23]}, "c": {"300 K": [0.0017, 0.017, 0.16, 0.7], "600 K": [0.00095, 0.0094, 0.088, null], "900 K": [0.00056, 0.0056, 0.053, null]}}, "fermi_level_above_the_conduction_band_bottom_eV": {"300 K": [-0.12, -0.06, 0.0, 0.11], "600 K": [-0.31, -0.19, -0.07, 0.09], "900 K": [-0.51, -0.34, -0.15, 0.05]}, "conductivity_mass_in_electron_masses": {"300 K": [1.1, 1.1, 1.1, 1.3], "600 K": [1.3, 1.3, 1.3, 1.6], "900 K": [1.7, 1.7, 1.7, 2.0]}, "seebeck_mass_in_electron_masses": {"300 K": [2.8, 2.8, 2.8, 2.8], "600 K": [2.6, 2.6, 2.6, 2.2], "900 K": [2.2, 2.2, 2.2, 1.8]}, "highest_power_factor_over_relaxation_time_1e10_W_per_m_K2_s": {"300 K": 18, "600 K": 31, "900 K": 31}, "doping_at_that_power_factor_per_cm3": {"300 K": 4e+20, "600 K": 5e+20, "900 K": 5e+20}, "seebeck_coefficient_at_that_power_factor_microvolt_per_K": {"300 K": -143, "600 K": -179, "900 K": -194}, "gap_of_these_bands_eV": 3.76}, "ground_state": {"method": "r²SCAN", "program": "dft", "energy_above_hull_meV_per_atom": 0, "magnetic_order": "none"}, "notes_on_the_results": {"notes": ["The bands are r²SCAN's, corrected by a fit to HSE06's own levels at 35 k-points. Near the edges the fit misses a point that is left out of it by about 2 meV, on average.", "The bands have a gap of 3.76 eV, against a gap of 3.11 eV in r²SCAN with spin–orbit coupling.", "Within 0.3 eV of their bottom, the conduction bands have minima at the zone-boundary point k = (0.5, 0.5, 0) (2 valleys) and at the zone-boundary point k = (0.5, 0.5, 0.5) (2 valleys, 0.04 eV higher). Here k is in the reciprocal axes of the conventional cell. Valleys with a barrier of under 15 meV between them count as one. Where two bands cross, the interpolation can make the crossing look like a valley.", "The sums count the calculated bands' states within 1.2 eV of the band edges, with BoltzTraP2's limit on the Fermi function's argument (fd._FD_XMAX) set to 60. For the second set, our script finds the mean squared velocity at each energy in bins of 0.005 meV, on up to eight randomly shifted k-meshes.", "BoltzTraP2 interpolated the bands from 225 k-points that symmetry leaves distinct, and misses further points near the edges by about 1 meV. The crystal's lattice planes lie up to 9.2 Å apart, so each k-point near a band edge was put on a line of 16 across the zone, at right angles to those planes. As a check, the sums were repeated with lines of half as many, and with a Fourier series that is smoother from one line to the next, each time with other random shifts. That changes the given tables of Seebeck coefficients and conductivities by 5% or less, with a coefficient's size taken as at least 86 μV/K and at most 500. The values along an axis are null wherever it conducts under 2% as well as the best, since the fit's errors of a few meV can exceed the bands' own dispersion along it.", "The values without an axis are for grains of all orientations side by side. It can conduct under 5% as well along c as it does at best, so the coefficient there is of little use."]}, "run_times": {"this_property": ["r²SCAN+SOC single point with band energies, 5 runs (22 atoms, 32 k-points): from 26 s (bands at 7 k-points) to 2.0 min (bands at 55 k-points) on 16 vCPUs, summing to 6.2 min.", "Gaussian-process model of a hybrid's correction to the bands, 3 runs: 1 to 2 s each on 4 vCPUs (AMD EPYC), summing to 4 s.", "HSE06+SOC single point with band energies, 2 runs (22 atoms, 8 k-points, light settings): 3.8 min (bands at 12 k-points) and 4.4 min (bands at 18 k-points) on 32 vCPUs (Intel Xeon).", "r²SCAN+SOC single point with band energies, 2 runs (22 atoms, 32 k-points, bands at 65 k-points): 1.9 to 2.0 min each on 16 vCPUs (Intel Xeon).", "BoltzTraP2, band interpolation and Boltzmann transport, 3 runs (22 atoms, 32 bands): from 20 s (115 irreducible k-points) to 22 s (225 irreducible k-points) on 4 vCPUs (AMD EPYC), summing to 63 s.", "BoltzTraP2, band interpolation and search for valleys (22 atoms, 32 bands, 101 irreducible k-points): 2 s on 4 vCPUs (AMD EPYC).", "Together these used 7.1 vCPU-hours."]}}